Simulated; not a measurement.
{"formula": "LiNbIrIn", "space_group": "F-43m", "property": "effective masses", "method": {"name": "r²SCAN without spin–orbit coupling or phonons, as the bare bands' conductivity masses, averaged over each edge's carriers at 300 K", "program": "The DFT code and BoltzTraP2 26.3.1", "known_error": "In our tests against HSE06 with spin–orbit coupling, r²SCAN's mean masses were 8% off for the electrons of 12 semiconductors and 13% off for the holes of nine, which were mostly too light."}, "notes": ["The distance to the next band is the least at one k-point, among the states within 0.1 eV of the edge.", "Spin–orbit coupling on its heavy atoms can change the masses markedly.", "The remaining notes are on the crystal's structure and ground state.", "In an intermetallic compound, boride, carbide or silicide of a transition metal, the gap in r²SCAN can be too wide as well as too narrow."], "structure": {"cell": {"a": 6.331}, "sites": [["Li", "4a", 0, 0, 0], ["Nb", "4c", 0.25, 0.25, 0.25], ["Ir", "4b", 0.5, 0.5, 0.5], ["In", "4d", 0.75, 0.75, 0.75]], "relaxed_in": "r²SCAN", "starting_structure": "a calculated one from the Open Quantum Materials Database"}, "values": {"electron_mass_mₑ": 0.39, "electron_density_of_states_mass_mₑ": 0.86, "effective_density_of_conduction_states_at_300_K_per_cm3": 2e+19, "conduction_bottom_at": "X", "distance_to_the_next_conduction_band_eV": 0.7, "hole_mass_mₑ": 0.31, "hole_density_of_states_mass_mₑ": 1.0, "effective_density_of_valence_states_at_300_K_per_cm3": 2.6e+19, "valence_top_at": "W", "distance_to_the_next_valence_band_eV": 1.86}, "ground_state": {"method": "r²SCAN", "program": "dft", "energy_above_hull_meV_per_atom": 0, "magnetic_order": "none"}, "run_times": {"this_property": ["r²SCAN single point with band energies, 6 runs (4 atoms, 7×7×7 k-mesh): from 3 s (bands at 35 k-points) to 16 s (bands at 320 k-points) on 4 vCPUs, summing to 61 s.", "BoltzTraP2, band interpolation and Boltzmann transport (4 atoms, 3 bands, 499 irreducible k-points): 28 s on 4 vCPUs (AMD EPYC).", "Together these used 5.9 vCPU-minutes."]}}